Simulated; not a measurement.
{"formula": "CoV2S4", "space_group": "C2/m", "property": "electron–phonon coupling and superconductivity", "method": {"name": "An attempt at harmonic phonons and their coupling to the electrons by linear response in r²SCAN, without spin–orbit coupling, and then at the isotropic Eliashberg equations, with an assumed μ* of 0.13, the conventional value (arXiv:cond-mat/9604124), which we take at the phonons' root mean square energy", "program": "dft", "known_error": "In our tests on 39 superconductors it gave 0.3 to 5.5 times the measured transition temperature, and typically 1.3 times, on 20 its λ was typically 1.5 times the value inferred from experiment, and a few metals that hardly superconduct, or don't, got transitions of up to 12 K."}, "notes": ["The DFT code relaxed the crystal again in r²SCAN, where its volume is 11.4% smaller, its cell's proportions change by 6% and its atoms move by up to 0.13 Å. Linear response gave its harmonic phonons and their coupling to the electrons, on a mesh that stands for a supercell 13 Å wide. The electrons' smearing of 0.4 eV, with which the phonons were calculated, can hide a weak charge-density wave. For the sums over the Fermi surface, the phonons and their coupling were interpolated onto a much denser mesh.", "Spin fluctuations are left out, and if they are strong here they would lower the transition, or remove it.", "In our test, V and two compounds of Ni got three to five times their measured transitions, and other crystals that are rich in V, Cr or Ni may too.", "The remaining notes are on the crystal's structure and ground state.", "r²SCAN can give a metal moments that are too large, or that the real one lacks, and can choose the wrong order."], "caution": "The crystal's structure or ground state is in some doubt; see the notes after the results.", "values": {"electron_phonon_coupling_lambda": null, "superconducting_temperature_K": null}, "structure": {"cell": {"a": 12.455, "b": 3.465, "c": 5.883, "beta": 116.81}, "sites": [["Co", "2a", 0, 0, 0], ["V", "4i", 0.2589, 0, 0.2915], ["S", "4i", 0.117, 0, 0.4502], ["S", "4i", 0.3641, 0, 0.0228]], "relaxed_in": "r²SCAN", "starting_structure": "a calculated one from the Materials Project"}, "ground_state": {"method": "r²SCAN", "program": "dft", "energy_above_hull_meV_per_atom": 30, "magnetic_order": "ferrimagnetic"}, "notes_on_the_results": {"notes": ["No value is given. The ground state has moments, which a run in PBEsol didn't keep, and this calculation is of the crystal without them.", "The run for the linear response has 9.7 times as many states at the Fermi level as the ground state's, so its coupling could be that of another state. Relaxed again, its volume is 11.4% smaller, its cell's proportions change by 6% and its atoms move by up to 0.13 Å. The run's numbers follow all the same. They may be far off.", "Coupling: λ = 0.45, with 0.57 states per eV per atom at r²SCAN's Fermi level. The phonons that couple have a logarithmic mean of 24.7 meV and a root mean square of 28.8 meV, so λ⟨ω²⟩ = 377 meV². That product goes inversely as the mass of the atoms that move, so it weighs light atoms most, and compares the strength of scattering only between crystals of like masses. The highest phonon is 56.4 meV.", "Phonons under 23.4 meV give half of λ. By wavevector, the 43% of the zone that couples most strongly gives half. The three lowest of the 21 branches give 30%. By the atoms that move, Co gives 0.08, V gives 0.17 and S gives 0.20.", "Transition: the isotropic Eliashberg equations give 1.1 K with an assumed repulsion of μ* = 0.13 at the phonons' root mean square energy, 2.1 K with 0.10 and 0.47 K with 0.16. McMillan's formula gives 1.2 K, and Allen and Dynes's 1.3 K.", "The anisotropic equations, which let the gap vary over the Fermi surface as it can in a clean crystal, and follow the density of states away from the Fermi level, give 1.5 K. At a quarter of that temperature, the middle 90% of the states at the Fermi level have gaps of 0.13 to 0.29 meV, a spread of 73% of their mean.", "The coupling makes the electrons 1 + λ = 1.45 times as heavy, and with that their heat capacity over the temperature is γ = 13.55 mJ/(mol K²) per formula unit. The bands alone give a plasma energy of E = 2.5 eV and a Fermi speed of v = 0.25 × 10⁶ m/s, in the mean over directions. Without defects, the London penetration depth is then ħc√(1 + λ)/E = 95 nm. Mitrović's fit gives a superconducting gap of Δ = 0.165 meV for the isotropic transition, and so a coherence length of ħv/(πΔ(1 + λ)) = 215 nm.", "With an eighth of the points on the mesh for the Fermi surface, λ comes out within 1%, and the transition within 0.1 K. The full mesh's density of states is within 3% of the converged one. The phonons' own mesh wasn't refined. At q = (0, 0, 0.5), q = (0.5, 0.5, 0) and q = (1, 0, −0.5) in the reciprocal axes of the cell that is given, where a distortion would double the primitive cell, the phonons are merely interpolated, so an instability there could be missed.", "The remaining notes are on the crystal's structure and ground state.", "The ground state's bands, in r²SCAN, touch or overlap only slightly, and that functional can close a real gap."]}, "run_times": {"this_property": ["r²SCAN single point (7 atoms, 80 k-points): 8 s on 4 vCPUs (Intel Xeon).", "r²SCAN single point (7 atoms, 960 k-points): 7 s on 16 vCPUs (AMD EPYC).", "r²SCAN relaxation, 2 runs (7 atoms, 384 k-points): 6 s (2 steps) and 8 s (7 steps) on 16 vCPUs (AMD EPYC).", "r²SCAN DFPT electron–phonon coupling with its ground state, Boltzmann resistivity and Eliashberg equations (7 atoms, 432 k-points, 16-point q-mesh, 8,192-point fine k- and q-mesh): 60 min on 60 vCPUs (Intel Xeon).", "Together these used 60 vCPU-hours."]}}